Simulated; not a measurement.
{"formula": "CaFe(SO4)2", "space_group": "C2/m", "property": "altermagnetism and spin splitting", "method": {"name": "r²SCAN+U (U = 2.5 eV on Fe)", "program": "dft", "known_error": "Its classing of a given order agreed with a second analysis for all 137 antiferromagnets in our tests, so it is as sure as the calculated order and structure."}, "notes": ["These values belong to the calculated collinear order, which may well not be the real one, and another order would have others.", "In the calculated order, spins are opposed in half of the Fe–Fe pairs at 5.12 Å and in all at 5.17 Å. The real crystal's pattern can be another.", "The remaining notes are on the crystal's structure and ground state.", "In our tests on oxides, the gap in r²SCAN with a U missed measured ones by 0.5 eV on average, and was about as often too wide as too narrow.", "r²SCAN+U can choose the wrong magnetic order, or give one to a crystal that really has none.", "With a U, an order of the d orbitals can distort a crystal far more than it really does."], "values": {"is_altermagnet": false, "largest_spin_moment_within_a_sphere_μB": 3.51}, "structure": {"cell": {"a": 8.845, "b": 5.166, "c": 6.678, "beta": 91.41}, "sites": [["Ca", "2a", 0, 0, 0], ["Fe", "2c", 0, 0, 0.5], ["S", "4i", 0.3358, 0, 0.217], ["O", "4i", 0.18, 0, 0.2916], ["O", "4i", 0.3303, 0, 0.9977], ["O", "8j", 0.082, 0.2657, 0.7123]], "relaxed_in": "r²SCAN+U (U = 2.5 eV on Fe)", "starting_structure": "a calculated one from the Alexandria database"}, "ground_state": {"method": "r²SCAN+U", "program": "dft", "energy_above_hull_meV_per_atom": 59, "magnetic_order": "antiferromagnetic"}, "notes_on_the_results": {"notes": ["It isn't an altermagnet, since a translation takes one spin's atoms to the other's, which makes the two spins' bands the same at every k-point. None of the orders that were searched is one.", "The remaining notes are on the crystal's structure and ground state.", "The crystal's relaxation began in space group P-3m1 with 12 atoms in the primitive cell, and didn't keep that symmetry."]}}